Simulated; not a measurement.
{"formula": "La3IrO7", "space_group": "Cmcm", "property": "magnetic ground state among collinear orders", "method": {"name": "r²SCAN", "program": "dft", "known_error": "On insulators without a U in our tests, it told rightly whether a magnet has a net moment or is an antiferromagnet in 124 of 135, missed measured ordered moments by 0.4 μB on average, and gave an order to 9 of 22 that really have none."}, "notes": ["The moments are spins alone, and a site's is that within a sphere whose radius is about 0.4 of its atom's shortest bond. That holds only a third to three quarters of a 4d or 5d ion's spin.", "A label such as O3 counts that element's sites, in the structure's order.", "The values with spin–orbit coupling rest on a further run, with no atom moved and the spins started along c. All the others leave it out.", "The ground state's band edges weren't searched for again with spin–orbit coupling, so its gap with that may be too wide. The ground state's two gaps alone don't show whether spin–orbit coupling has inverted the bands.", "The magnetic orders were compared without spin–orbit coupling, which is strong on Ir, and can change which is lowest."], "caution": "Some of these results are doubtful; see the notes after them.", "structure": {"cell": {"a": 11.264, "b": 7.446, "c": 7.608}, "sites": [["La", "4a", 0, 0, 0], ["La", "8g", 0.2208, 0.3156, 0.25], ["Ir", "4b", 0, 0.5, 0], ["O", "4c", 0, 0.4112, 0.25], ["O", "8g", 0.1299, 0.031, 0.25], ["O", "16h", 0.1249, 0.3199, 0.542]], "relaxed_in": "r²SCAN", "starting_structure": "a calculated one from the Materials Project"}, "values": {"magnetic_order": "antiferromagnetic", "kind_of_order_is_decided_in_this_method": true, "net_moment_μB_per_formula_unit": 0.0, "site_moments_μB": {"Ir": [0.82, -0.82], "O3": [0.14, -0.14]}, "with_spin_orbit": {"sizes_of_spin_moments_μB": {"Ir": 0.73}}, "without_it_on_the_same_k_points": {"sizes_of_spin_moments_μB": {"Ir": 0.82}}, "list_of_orders": [{"order": "the ground state's order (spins opposed in all of the Ir–Ir pairs at 3.81 Å and half at 6.75 Å)", "energy_meV_per_magnetic_atom": -18.6}, {"order": "spins opposed in all of the Ir–Ir pairs at 3.81 Å and all at 6.75 Å", "energy_meV_per_magnetic_atom": -17.7}, {"order": "spins opposed in all of the Ir–Ir pairs at 3.81 Å and none at 6.75 Å", "energy_meV_per_magnetic_atom": -16.4}, {"order": "spins opposed in half of the Ir–Ir pairs at 3.81 Å and half at 6.75 Å", "energy_meV_per_magnetic_atom": -12.0}, {"order": "parallel spins", "energy_meV_per_magnetic_atom": 0}]}, "ground_state": {"method": "r²SCAN", "program": "dft", "energy_above_hull_meV_per_atom": 0}, "notes_on_the_results": {"notes": ["By their coarse meshes of k-points, the list's energies can be several meV off.", "Spins are opposed in all of the Ir–Ir pairs at 3.80 Å. The spins form alternating (112) layers, 3.2 Å apart. The pairs that O bridges at over 140° are Ir–O–Ir at 3.80 Å (142°), all opposed.", "This is the lowest state found from ten collinear starts. The list's distances and energies, per Ir, are from rougher runs with fewer k-points, on the structure relaxed from parallel spins. With the two compared states relaxed and with the full k-points, this state lies 20 meV per Ir below parallel spins. The list leaves out further states, from −11.4 up.", "Without a U, the gap in r²SCAN of a compound with moments on an open d shell can be several times too narrow.", "By the formula's charges, its Ir has four 5d electrons, and in an octahedron spin–orbit coupling usually leaves such an ion with no moment (J = 0). So the real crystal may well have no moments on Ir, and no order of them. In our tests K₂OsBr₆ and Ba₂YIrO₆ kept their moments even with the coupling, though both are really non-magnetic (Warzanowski et al., doi:10.1103/PhysRevB.108.125120, 2023; and Hammerath et al., arXiv:1707.06027, 2017)."]}}